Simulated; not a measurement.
{"series": "added I (1/2 for each (1×1) cell), on bare (100) faces of the class: group IV", "what_changes": "the material, and with it the slab's cell and thickness", "about": "These values are gathered from the members' own records, and the series may have further members that aren't given here. A pair of members is compared in the methods that have both. The methods disagree on it if two put it in opposite orders, each by more than any stated margin, and it's otherwise too close to tell if one is within that margin. Signs are counted likewise. A percentage is null where the mean size is within the margin. Agreement between methods doesn't show that they're right.", "quantities": [{"quantity": "the mean energy of 1/2 I₂(g) → I(surface), in eV", "methods_and_checks": ["r²SCAN+rVV10, on the lowest structures that a search on learned potentials and DFT's relaxations found. A mean or a change counts from the starting surface. RPBE, rev-vdW-DF2 and HSE06 are single points on the r²SCAN+rVV10 structures and lattice, and of those only rev-vdW-DF2 has dispersion. The cell keeps the untreated lattice, so a modified layer can be strained. Energies have no zero-point, thermal or spin–orbit terms, and none is a barrier. Against measurements, r²SCAN+rVV10 overbound atoms on metals by a mean 12% of their bonds (28% for halogens), where RPBE erred by 5%, and its shifts of levels were off by 38%. Both missed our marks. No binding energy was checked on a semiconductor."], "members": [{"member": "bare Ge(100), with buckled dimers (p(2×2)), at 3.1 per nm²", "note": "The added atoms lie on the surface, and break none of its back bonds.", "r²SCAN+rVV10": -1.68, "RPBE": -1.16, "rev-vdW-DF2": -1.47, "HSE06": -1.46}, {"member": "bare Si(100), with buckled dimers (p(2×2)), at 3.4 per nm²", "note": "The added atoms lie on the surface, and break none of its back bonds.", "r²SCAN+rVV10": -2.04, "RPBE": -1.52, "rev-vdW-DF2": -1.87, "HSE06": -1.83}], "agreement": {"margin": 0.03, "all methods": {"on_each_member's_sign": {"agree": 2, "disagree": 0}, "on_each_pair's_order": {"agree": 1, "disagree": 0}}, "RPBE against r²SCAN+rVV10": {"on_each_member's_sign": {"agree": 2, "disagree": 0}, "on_each_pair's_order": {"agree": 1, "disagree": 0}, "mean_difference": 0.52, "mean_absolute_difference_as_percent_of_the_mean_size": 28.0, "mean_absolute_difference_in_changes_between_members_as_percent_of_their_mean_size": 0.0}, "rev-vdW-DF2 against r²SCAN+rVV10": {"on_each_member's_sign": {"agree": 2, "disagree": 0}, "on_each_pair's_order": {"agree": 1, "disagree": 0}, "mean_difference": 0.19, "mean_absolute_difference_as_percent_of_the_mean_size": 10.2, "mean_absolute_difference_in_changes_between_members_as_percent_of_their_mean_size": 11.1}, "HSE06 against r²SCAN+rVV10": {"on_each_member's_sign": {"agree": 2, "disagree": 0}, "on_each_pair's_order": {"agree": 1, "disagree": 0}, "mean_difference": 0.215, "mean_absolute_difference_as_percent_of_the_mean_size": 11.6, "mean_absolute_difference_in_changes_between_members_as_percent_of_their_mean_size": 2.8}}}, {"quantity": "the rise of the vacuum level over the slab's inside, in eV", "methods_and_checks": ["r²SCAN+rVV10, on the lowest structures that a search on learned potentials and DFT's relaxations found. A mean or a change counts from the starting surface. RPBE, rev-vdW-DF2 and HSE06 are single points on the r²SCAN+rVV10 structures and lattice, and of those only rev-vdW-DF2 has dispersion. The cell keeps the untreated lattice, so a modified layer can be strained. Energies have no zero-point, thermal or spin–orbit terms, and none is a barrier. Against measurements, r²SCAN+rVV10 overbound atoms on metals by a mean 12% of their bonds (28% for halogens), where RPBE erred by 5%, and its shifts of levels were off by 38%. Both missed our marks. No binding energy was checked on a semiconductor."], "members": [{"member": "bare Ge(100), with buckled dimers (p(2×2)), at 3.1 per nm²", "r²SCAN+rVV10": 0.52, "RPBE": 0.56, "rev-vdW-DF2": 0.55, "HSE06": 0.6}, {"member": "bare Si(100), with buckled dimers (p(2×2)), at 3.4 per nm²", "r²SCAN+rVV10": 0.14, "RPBE": 0.14, "rev-vdW-DF2": 0.15, "HSE06": 0.19}], "agreement": {"margin": 0.03, "all methods": {"on_each_member's_sign": {"agree": 2, "disagree": 0}, "on_each_pair's_order": {"agree": 1, "disagree": 0}}, "RPBE against r²SCAN+rVV10": {"on_each_member's_sign": {"agree": 2, "disagree": 0}, "on_each_pair's_order": {"agree": 1, "disagree": 0}, "mean_difference": 0.02, "mean_absolute_difference_as_percent_of_the_mean_size": 6.1, "mean_absolute_difference_in_changes_between_members_as_percent_of_their_mean_size": 10.5}, "rev-vdW-DF2 against r²SCAN+rVV10": {"on_each_member's_sign": {"agree": 2, "disagree": 0}, "on_each_pair's_order": {"agree": 1, "disagree": 0}, "mean_difference": 0.02, "mean_absolute_difference_as_percent_of_the_mean_size": 6.1, "mean_absolute_difference_in_changes_between_members_as_percent_of_their_mean_size": 5.3}, "HSE06 against r²SCAN+rVV10": {"on_each_member's_sign": {"agree": 2, "disagree": 0}, "on_each_pair's_order": {"agree": 1, "disagree": 0}, "mean_difference": 0.065, "mean_absolute_difference_as_percent_of_the_mean_size": 19.7, "mean_absolute_difference_in_changes_between_members_as_percent_of_their_mean_size": 7.9}}}]}